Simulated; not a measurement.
{"subject": "Segregation of B in place of Si to the coincidence interface of B20 CoSi(001) with N-terminated TiN(111)", "series": ["Guests in place of Si at the coincidence interface of B20 CoSi(001) with N-terminated TiN(111), in which the guest changes", "B in place of Si at the interfaces of CoSi (B20), in which the other material or the faces that meet changes"], "method": "Plane-wave PAW r²SCAN, at a cutoff of 510 eV, with no spin–orbit coupling, zero-point energy or entropy. The periodic cell has 249 sites and one guest for every 1.15 nm² of the interface, 8.8 Å from its images. Its size is fixed, and its second interface, whose atoms are held, is 13.5 Å away across the CoSi. The learned potential PET-MAD proposed forms at the interface from 81 starts. r²SCAN relaxed 7 of those forms, mostly the likeliest to be lowest. The perfect crystal, in a cell of 128 sites, was searched likewise. Throughout, the perfect crystal included, the guest replaces one Si atom. It may prefer another sort of site, which isn't compared here. A guest beside a vacancy wasn't tried, and a large one may lie lower there. Nor was it tried on the sites of the TiN or inside that, where it may lie lower. Relaxations ran to 0.015 eV/Å, looser than the program's default, on 3 k-points with a Gaussian smearing of 0.25 eV. Each energy is a single point on 24 k-points, at a smearing of 0.15 eV, with a search for lower electronic states, extrapolated to no smearing. In those the program solves a few k-points and interpolates to the rest, which isn't its default, and the search's trials take a coarser mesh. The other cells' meshes are about as dense. The other methods are such single points on r²SCAN's lowest structures, scaled to their own volume of CoSi: PBEsol (480 eV, lengths × 1.0007) and RPBE (480 eV, lengths × 1.0174). Neighbours are an element's atoms up to 1.25 times as far as its nearest. A segregation energy is a form's energy less that of the guest's lowest form in the perfect crystal, so a negative one means that the interface binds it. Whether the guest would dissolve or precipitate isn't tested.", "known_errors": "In our tests on 6 cases at interfaces, twice the area moved the lowest segregation energy by 0.04 eV on average (8% of the mean size, and at most 0.11 eV), and the change in the work of separation by 0.07 eV on average (8% of the mean size, and at most 0.18 eV). Harder searches on other potentials found a form over 0.05 eV lower, in the bulk or at the interface, in none of 20 random cases, and on the faces in 4 of 20. None of those tests had a compound wire or SiO2. ", "lab_check": "Too few measurements could be compared to pass or fail our segregation energies at interfaces. Against the only one, a loosely measured enthalpy at Al's interface with Al₂O₃, r²SCAN bound the guest too weakly, by 57% of the measured size.", "clean_interface": {"method": "r²SCAN", "surface_cells_of_wire_and_partner": [6, 15], "angle_between_their_shortest_lattice_vectors_deg": 0.0, "wire_strain_percent": 0, "partner_principal_strains_percent": [1.5, -2.4], "wire_thickness_A": 13.5, "partner_thickness_A": 8.8, "wire_atoms_in_a_full_layer": 24, "wire_atoms_added_at_the_interface": 0, "wires_outer_layers": [{"atoms": 24, "spacing_from_the_partners_first_layer_A": 2.03}], "pairs_across_the_interface": {"Co-N": {"shortest_A": 1.83, "within_2.36_A": {"pairs_per_nm2": 7.8, "mean_A": 1.98}}, "Co-Ti": {"shortest_A": 2.67, "within_3.43_A": {"pairs_per_nm2": 9.5, "mean_A": 3.05}}, "Si-N": {"shortest_A": 1.73, "within_2.18_A": {"pairs_per_nm2": 6.9, "mean_A": 1.8}}, "Si-Ti": {"shortest_A": 2.82, "within_3.25_A": {"pairs_per_nm2": 9.5, "mean_A": 3.06}}}, "work_of_separation_J_m2": 1.67, "work_of_adhesion_against_a_perfect_face_J_m2": 1.67, "work_of_parting_one_layer_within_the_wire_J_m2": 3.31, "doubts": ["Some of these results are doubtful; see the notes after them."], "found_by": "learned potentials' searches over translations and the number of the wire's formula units, with the lowest forms relaxed in r²SCAN. The orientation and termination were chosen, and the interface was kept sharp.", "notes_on_the_results": {"doubts": ["It has an electronic state 0.53 eV a cell below the one in which it was relaxed."]}}, "doubts": ["Some of these results are doubtful; see the notes after them."], "in_the_perfect_crystal": [{"form": "in place of Si", "r²SCAN": {"site_without_the_guest": {"neighbours": "7 Co at a mean 2.35 Å and 6 Si at a mean 2.71 Å", "Voronoi_volume_A3": 10.6}, "guest_to_neighbours_A": {"Co": [2.18, 2.18, 2.18, 2.25, 2.42, 2.42, 2.42], "Si": [2.66, 2.66, 2.66, 2.72, 2.72, 2.72]}, "guest_Voronoi_volume_A3": 9.9, "largest_move_of_the_host_A": 0.12, "guest_Bader_charge_e": -0.19}}], "at_the_interface": [{"form": "in place of Si, 0.5 Å from the plane", "such_places_per_nm2": 0.87, "r²SCAN": {"site_without_the_guest": {"neighbours": "1 N at a mean 1.82 Å and 5 Co at a mean 2.41 Å", "Voronoi_volume_A3": 10.6}, "guest_off_that_site_A": 1.08, "guest_to_neighbours_A": {"N": [1.38]}, "guest_Voronoi_volume_A3": 10.5, "largest_move_of_the_host_A": 0.32, "guest_Bader_charge_e": 0.58, "segregation_energy_eV": -0.85}}, {"form": "in place of Si, 0.5 Å from the plane", "such_places_per_nm2": 0.87, "r²SCAN": {"site_without_the_guest": {"neighbours": "1 N at a mean 1.83 Å, 5 Co at a mean 2.45 Å and 3 Si at a mean 2.71 Å", "Voronoi_volume_A3": 10.8}, "guest_off_that_site_A": 0.94, "guest_to_neighbours_A": {"N": [1.38]}, "guest_Voronoi_volume_A3": 10.8, "largest_move_of_the_host_A": 0.17, "guest_Bader_charge_e": 0.41, "segregation_energy_eV": -0.82}}, {"form": "in place of Si, 0.5 Å from the plane (the tightest site)", "such_places_per_nm2": 0.87, "r²SCAN": {"site_without_the_guest": {"neighbours": "1 N at a mean 1.81 Å and 5 Co at a mean 2.34 Å", "Voronoi_volume_A3": 10.5}, "guest_off_that_site_A": 0.81, "guest_to_neighbours_A": {"N": [1.41], "Co": [1.93, 2.03, 2.15]}, "guest_Voronoi_volume_A3": 9.7, "largest_move_of_the_host_A": 0.25, "guest_Bader_charge_e": 0.88, "segregation_energy_eV": -0.78}}, {"form": "in place of Si, 0.6 Å from the plane", "such_places_per_nm2": 0.87, "r²SCAN": {"site_without_the_guest": {"neighbours": "1 N at a mean 1.73 Å and 5 Co at a mean 2.42 Å", "Voronoi_volume_A3": 10.9}, "guest_off_that_site_A": 0.74, "guest_to_neighbours_A": {"N": [1.4], "Co": [1.92, 2.11, 2.34]}, "guest_Voronoi_volume_A3": 10.1, "largest_move_of_the_host_A": 0.26, "guest_Bader_charge_e": 0.82, "segregation_energy_eV": -0.69}}, {"form": "in place of Si, 1.8 Å from the plane", "such_places_per_nm2": 0.87, "r²SCAN": {"site_without_the_guest": {"neighbours": "6 Co at a mean 2.37 Å, 5 Si at a mean 2.66 Å and 3 N at a mean 3.10 Å", "Voronoi_volume_A3": 11.4}, "guest_off_that_site_A": 0.39, "guest_to_neighbours_A": {"Co": [2.07, 2.1, 2.13, 2.16, 2.31], "Si": [2.35, 2.36, 2.59, 2.76]}, "guest_Voronoi_volume_A3": 10.2, "largest_move_of_the_host_A": 0.21, "guest_Bader_charge_e": -0.3, "segregation_energy_eV": -0.63}}, {"form": "in place of Si, 0.6 Å from the plane", "such_places_per_nm2": 0.87, "r²SCAN": {"site_without_the_guest": {"neighbours": "1 N at a mean 1.78 Å and 5 Co at a mean 2.34 Å", "Voronoi_volume_A3": 10.6}, "guest_off_that_site_A": 0.7, "guest_to_neighbours_A": {"N": [1.42], "Co": [1.93, 2.07, 2.13]}, "guest_Voronoi_volume_A3": 9.8, "largest_move_of_the_host_A": 0.23, "guest_Bader_charge_e": 0.8, "segregation_energy_eV": -0.61}}, {"form": "in place of Si, 0.5 Å from the plane (the roomiest site)", "such_places_per_nm2": 0.87, "r²SCAN": {"site_without_the_guest": {"neighbours": "1 N at a mean 1.80 Å and 5 Co at a mean 2.46 Å", "Voronoi_volume_A3": 11.7}, "guest_off_that_site_A": 0.76, "guest_to_neighbours_A": {"N": [1.39]}, "guest_Voronoi_volume_A3": 10.9, "largest_move_of_the_host_A": 0.18, "guest_Bader_charge_e": 0.84, "segregation_energy_eV": -0.41}}], "lowest_form": {"segregation_energy_eV": {"r²SCAN": -0.85, "PBEsol": -0.58, "RPBE": -0.81}, "agreement": "The methods agree on the sign. In r²SCAN, PBEsol and RPBE the interface binds the guest. They span 0.27 eV, or 32% of the largest."}, "cohesion": {"method": "The cell is parted between its two materials by 13 Å of vacuum, with a dipole correction, and relaxed. The change in the work of separation is the guest's energy on the faces less that in its lowest form at the interface (Rice and Wang's measure), so a positive one strengthens it and a negative one embrittles it. This is ideal brittle parting, with no plasticity, and it matters only as far as the guest gathers there. r²SCAN relaxed 5 of the potential's forms on the faces. The two materials stay joined at the cell's second interface.", "lab_check": "This sort missed its lab check, of the sign of a guest's effect on adhesion. With the guest in the lowest form that counted on either face, r²SCAN (in some cases r²SCAN+rVV10) had the right sign in 12 of 13 cases where it lowers a measured adhesion, and in 6 of 11 where it raises one (3 of 11 before we found values on oxides' faces unsound, and stopped counting them). With the guest kept on the wire's face those were 9 of 13 and 9 of 11. Most of the measurements are loose, and a bare face can be far more reactive than a real one.", "doubts": ["Some of these results are doubtful; see the notes after them."], "with_the_guest_on_the_face_of_the_wire": {"form": "in place of Si, 0.5 Å beneath the outermost plane of the face of CoSi, though open to the vacuum", "r²SCAN": {"site_without_the_guest": {"neighbours": "5 Co at a mean 2.35 Å and 3 Si at a mean 2.65 Å"}, "guest_off_that_site_A": 0.57, "guest_to_neighbours_A": {"Co": [2.03, 2.03, 2.08, 2.28, 2.53], "Si": [2.18, 2.32]}, "largest_move_of_the_host_A": 0.1, "guest_Bader_charge_e": -0.43, "change_in_work_function_eV": -0.01, "segregation_energy_eV": -0.26}, "change_in_work_of_separation_eV_per_guest": {"r²SCAN": 0.59, "PBEsol": 0.41, "RPBE": 0.59}, "at_this_coverage": {"r²SCAN": {"J_m2": 0.08, "percent_of_the_clean_work": 4.9}}, "agreement": "The methods agree on the sign. In r²SCAN, PBEsol and RPBE it raises the work of this parting, which isn't the easiest. They span 0.18 eV, or 31% of the largest."}, "with_the_guest_on_the_face_of_the_other_material": {"form": "0.3 Å beyond the outermost plane of the face of TiN, with one Si site left empty on the other face", "r²SCAN": {"site_without_the_guest": {"neighbours": "5 Co at a mean 2.35 Å and 3 Si at a mean 2.65 Å"}, "guest_to_neighbours_A": {"N": [1.48, 1.48, 1.5]}, "largest_move_of_the_host_A": 0.31, "guest_Bader_charge_e": 2.2, "change_in_work_function_eV": -0.57, "segregation_energy_eV": -1.35}, "change_in_work_of_separation_eV_per_guest": {"r²SCAN": -0.49, "PBEsol": -0.7, "RPBE": -0.22}, "at_this_coverage": {"r²SCAN": {"J_m2": -0.07, "percent_of_the_clean_work": -4.1}}, "agreement": "The methods agree on the sign. In r²SCAN, PBEsol and RPBE it lowers the work of separation of the interface. They span 0.48 eV, or 69% of the largest."}, "notes_on_the_results": {"doubts": ["In r²SCAN and RPBE, on the faces, the cell without the guest is magnetic, which may be an artefact."]}}, "structure": {"about": "The lowest form at the interface, relaxed in r²SCAN, in Å, from the guest outwards. The interface is normal to z.", "cell": [[8.764, 0.0, 0.0], [-4.382, 13.147, 0.0], [0.747, -0.185, 22.295]], "atoms": "B 0.00 0.00 0.00; N -0.02 -0.04 1.38; Co -1.10 -0.71 -1.41; Si -0.18 1.54 -1.33; Co 1.90 1.28 -0.27; Co -2.18 1.49 -0.26; Co 1.12 0.08 -2.57; Ti 1.47 0.95 2.34; Ti -1.50 0.96 2.33; Ti 0.01 -1.76 2.44; Si -0.20 -2.79 -1.17; N 2.89 0.09 1.11; N -2.96 0.08 1.18; N 1.42 -2.58 1.36; N 1.43 2.67 1.19; Si -3.15 -0.72 -0.40; N -1.42 -2.62 1.38; N -1.53 2.61 1.32; Co 3.36 -0.73 -1.05; Si -1.04 0.11 -3.47; Co -2.23 -2.86 -0.26; Co 1.83 -3.15 -0.30; Si 1.18 3.47 -0.41; Si 1.97 -2.10 -2.38; Ti 2.91 -1.59 2.09; Si 1.94 2.21 -2.62; Co -1.06 3.60 -1.32; N 1.49 -0.83 3.60; Co -0.17 -2.04 -3.43; N -0.01 1.77 3.62; N -1.48 -0.85 3.66; Ti -2.91 -1.73 2.33; Si -2.46 -2.13 -2.52; Co -3.28 0.18 -2.52; Co -0.18 2.36 -3.49; Si -2.43 2.30 -2.58; Ti -0.06 3.53 2.37; Si 3.30 0.04 -3.35; Ti 0.00 0.04 4.84; Si -3.51 3.39 -0.24; Si 1.13 -0.74 -4.77; N 2.91 1.83 3.58; N -2.93 1.78 3.63; Si -4.66 1.46 -1.27; Si 4.13 -2.89 -0.54; N 0.00 -3.49 3.68; Co 1.07 -4.31 -2.45; Ti -4.42 0.98 2.32; Ti -1.42 -4.32 2.34; Ti 1.51 -4.29 2.36; Ti 2.94 3.63 2.33; Ti -2.90 3.61 2.48; Co 1.06 4.53 -2.54; N 4.41 -2.71 1.27; N -4.32 2.84 1.31; Co 2.00 1.40 -4.76; Si 0.83 -5.33 -0.26; N 0.07 -5.24 1.34; N -0.03 5.28 1.38; Co -2.40 1.42 -4.74; Co -1.17 -5.19 -1.38; Si -1.07 -4.26 -3.37; Si -0.30 5.60 -0.37; Ti 2.93 0.03 4.80; Ti -2.93 0.06 4.81; Ti 1.48 -2.57 4.85; N 4.37 -0.82 3.56; Ti 1.47 2.67 4.82; Si -1.05 4.53 -3.37; Ti -1.46 2.64 4.90; Ti -1.48 -2.62 4.91; Co 4.19 -2.05 -3.38; Co -1.13 -0.78 -5.64; Si -0.26 1.47 -5.62; N -2.90 -3.47 3.66; Si -3.27 -0.73 -4.76; N 2.92 -3.47 3.68; Co 2.00 -2.97 -4.63; N 1.44 4.43 3.65; N -1.44 4.42 3.69; Co 2.09 5.56 -0.38; Co -2.41 -2.96 -4.68; N 2.96 -5.18 1.31; Si 1.13 3.67 -4.78; Co -3.31 4.48 -2.58; Co -2.63 5.54 -0.37; Co -4.56 2.31 -3.50; N -2.93 5.32 1.45; Si 3.28 -4.27 -3.16; Co 3.22 -5.33 -0.70; Si -0.26 -2.91 -5.56; N -1.47 0.92 6.05; N 1.46 0.91 6.05; N 0.02 -1.72 6.08; Co 3.27 -0.78 -5.64; Ti 4.37 -4.33 2.49; Co -5.52 3.53 -1.45; Ti 1.48 6.17 2.37; Co -1.12 3.62 -5.63; Ti -1.48 6.26 2.31; Si -3.25 3.67 -4.78; N -2.92 -1.71 6.05; N 2.93 -1.67 6.06; Ti 4.39 -2.54 4.83; Co 1.05 0.13 -6.93; Si 1.14 -5.08 -4.71; N -0.01 3.55 6.09; Ti -4.40 2.68 4.83; Co 5.33 -4.18 -2.20; Ti 0.01 -5.22 4.92; Ti 0.00 5.31 4.89; Si 2.00 -6.50 -2.45; N -4.40 4.45 3.68; N -1.46 -6.08 3.69; N 1.48 -6.08 3.70; Co -0.17 -6.43 -3.46; Si -4.64 1.45 -5.61; Ti -1.48 -0.83 7.25; Si 4.12 -2.91 -5.53; Si 1.93 -2.09 -6.94; N -4.37 0.91 6.03; Si -4.67 5.81 -1.26; Si 1.94 2.28 -6.96; N 2.90 3.53 6.07; N -2.90 3.55 6.07; Ti 0.03 1.81 7.39; Ti 1.50 -0.85 7.42; N 1.45 -4.33 6.12; Co -1.14 -5.13 -5.60; Co -3.33 0.13 -6.92; Si -2.47 -2.08 -6.97; N -1.46 -4.35 6.17; Si -2.45 2.28 -6.97; Ti 2.92 -5.23 4.92; Co 1.98 5.83 -4.71; Si 5.60 -5.41 -0.28; Ti -2.90 5.33 4.89; Co -2.39 5.83 -4.69; Si -5.44 4.48 -3.46; Si -1.10 0.08 -7.81; N 5.80 -5.20 1.42; Ti -4.39 6.18 2.42; N -5.86 5.36 1.35; Co -0.23 -2.03 -7.83; Si -0.26 5.88 -5.55; Ti 2.92 1.80 7.33; Co 1.06 -4.22 -6.87; Ti -2.94 1.73 7.42; Co -0.22 2.33 -7.82; Ti 0.03 -3.43 7.43; Co 3.25 -5.12 -5.60; Co 1.06 4.54 -6.90; N -0.04 0.03 8.33; Co 4.18 -6.36 -3.42; N 4.37 -6.10 3.71; Si 3.32 0.09 -7.82; Ti 2.94 -3.43 7.28; Ti 4.44 -0.89 7.38; Co -5.50 3.61 -5.65; N 4.42 -4.33 6.10; Ti 1.49 4.35 7.39; Ti -1.54 4.47 7.41; N 1.46 6.15 6.16; Si 5.48 -5.07 -4.72; Ti -2.89 -3.57 7.55; N -1.46 6.21 6.16; N 1.51 -2.54 8.37; N -2.87 0.03 8.40; Co -3.32 4.53 -6.90; N 1.44 2.63 8.40; N -1.49 2.70 8.37; N 3.00 0.06 8.40; Si -1.09 -4.26 -7.76; N -1.43 -2.47 8.47; Si -1.08 4.48 -7.76; Co 4.17 -2.02 -7.86; Si 1.11 -0.73 -9.15; Ti 5.86 -5.22 4.94; Ti -5.87 5.30 4.90; Si -4.63 5.87 -5.58; Co -4.58 2.32 -7.85; Si 6.27 -6.52 -2.54; Co 2.02 1.42 -9.09; Si 3.31 -4.25 -7.75; Co -2.41 1.38 -9.08; Ti -4.36 4.38 7.26; Si 1.94 -6.46 -6.92; Co 5.44 -4.21 -6.89; Co 1.99 -2.94 -9.07; N -4.37 6.20 6.12; N 4.39 -2.59 8.32; N -4.39 2.66 8.30; Ti 1.50 -6.06 7.50; Ti -1.48 -6.16 7.43; Si 1.12 3.66 -9.08; Co -2.41 -2.94 -9.10; Si -3.32 -0.71 -9.34; Si -0.27 0.22 10.04; N -0.03 -5.25 8.60; N 0.00 5.30 8.57; Co -0.22 -6.41 -7.79; Si -0.34 1.53 -9.99; Co 0.62 -2.31 10.00; N 3.00 -5.06 8.46; Si -3.26 3.63 -9.18; Si -0.33 -2.85 -10.00; Co 0.60 2.40 10.14; Co -1.29 -0.81 -10.34; N -2.98 5.38 8.45; Si 1.12 -5.10 -9.06; Si -5.45 4.48 -7.76; Si -1.78 2.36 10.11; Ti 4.39 -6.13 7.42; Si -1.79 -2.27 10.25; Co 3.26 -0.70 -10.13; Si 3.72 0.16 10.01; Co -1.16 3.63 -10.00; Co -2.71 0.08 10.39; Co 4.17 -6.39 -7.79; Co 1.99 5.84 -9.04; Co -2.39 5.81 -9.06; Si -0.29 -4.45 10.17; Si -0.29 4.51 10.16; Si -4.57 1.50 -10.10; Co -4.10 2.43 10.13; Si 4.13 -2.90 -10.02; Co 1.72 0.01 11.15; Co -1.14 -5.17 -10.01; Si 6.30 -6.44 -6.92; Co 4.66 -2.33 10.10; N -5.78 5.13 8.42; Si 2.60 -2.31 10.98; Si 2.62 2.16 11.02; Si -0.29 5.92 -9.92; Si 3.70 -4.48 10.03; N 5.84 -5.29 8.54; Co 3.27 -5.11 -10.00; Si 5.47 -5.05 -9.16; Co 1.01 -4.26 -11.08; Co -5.51 3.67 -9.96; Co -2.56 -4.41 10.90; Co 1.03 4.61 -11.08; Si -5.01 4.56 9.99; Co -2.53 4.39 11.06; Si -4.64 5.86 -9.96; Co -3.70 6.48 10.01; Co 4.94 -6.48 10.00; Si -1.74 -6.65 11.02; Si 2.70 -6.66 11.01"}, "notes_on_the_results": {"doubts": ["r²SCAN gives CoSi moments here that are probably that functional's error, and which have moved its values at such interfaces by up to about 30%. So the other methods are the better guide.", "In r²SCAN, at the interface, the final single point has forces of up to 0.47 eV/Å, so the form may lie somewhat lower.", "In r²SCAN and RPBE, at the interface, the cell without the guest is magnetic, which may be an artefact."]}, "run_times": ["relaxations with the learned potential PET-MAD, which propose the guest's sites, 3 runs (128 to 249 atoms): 106 to 921 s each on 16 vCPUs (AMD EPYC).", "r²SCAN relaxation, 2 runs (128 atoms): 131 to 175 s each on 8 vCPUs (AMD EPYC, Intel Xeon).", "r²SCAN single point, with a search for lower electronic states, in the DFT code, 4 runs (128 to 249 atoms): 32 to 436 s each on one H200.", "PBEsol stresses of the perfect crystal, for its lattice, in the DFT code (8 atoms): 11 s on 16 vCPUs (AMD EPYC).", "PBEsol single point, with a search for lower electronic states, in the DFT code (128 atoms): 239 s on 16 vCPUs (AMD EPYC).", "PBEsol single point, with a search for lower electronic states, in the DFT code, 3 runs (128 to 249 atoms): 21 to 63 s each on one H200.", "RPBE stresses of the perfect crystal, for its lattice, in the DFT code (8 atoms): 11 s on 16 vCPUs (AMD EPYC).", "RPBE single point, with a search for lower electronic states, in the DFT code (128 atoms): 313 s on 16 vCPUs (Intel Xeon).", "RPBE single point, with a search for lower electronic states, in the DFT code, 5 runs (128 to 249 atoms): 24 to 195 s each on one H100.", "r²SCAN relaxation (249 atoms): 18 s on one H200.", "r²SCAN relaxation, 8 runs (249 atoms): 288 to 1,175 s each on 16 vCPUs (AMD EPYC, Intel Xeon).", "r²SCAN single point, with a search for lower electronic states, in the DFT code, 7 runs (249 atoms): 1,502 to 6,137 s each on 32 vCPUs (AMD EPYC, Intel Xeon).", "PBEsol single point, with a search for lower electronic states, in the DFT code, 3 runs (249 atoms): 33 to 96 s each on one H100.", "r²SCAN relaxation, 7 runs (249 atoms): 42 to 76 s each on one H100.", "r²SCAN single point, with a search for lower electronic states, in the DFT code, 2 runs (249 atoms): 155 to 158 s each on one H100.", "RPBE single point, with a search for lower electronic states, in the DFT code (249 atoms): 125 s on one H200."]}